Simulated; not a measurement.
{"formula": "Sr2EuV2O8", "space_group": "R-3m", "property": "Bader charges", "method": {"name": "r²SCAN, with Bader's analysis of the density", "program": "our DFT code", "known_error": "In our tests on over 100 crystals, our DFT code's and VASP's mean charges of an element differed by 0.01 e in the median, and by about 0.3 e at most, in perchlorates, where our DFT code's match a calculation with all the electrons."}, "notes": ["A Bader charge is not an oxidation state: in a salt it's usually smaller, and in an alloy it also counts how the atoms share the space.", "Our own script averages the atoms' charges, and gives any maximum of the density on a bond between two like atoms of a non-metal or metalloid to those atoms.", "The remaining notes are on the crystal's structure and ground state.", "r²SCAN can make the volume of a compound of divalent Eu 5% too small.", "r²SCAN puts europium's filled 4f states too high, so the real gap may be much wider than r²SCAN's.", "r²SCAN can choose the wrong magnetic order, or give one to a crystal that really has none."], "caution": "The crystal's structure or ground state is in some doubt; see the notes after the results.", "values": {"mean_charges_e": {"Sr": 1.65, "Eu": 1.75, "V": 2.22, "O": -1.19}, "mean_basin_volumes_Å3": {"Sr": 16.1, "Eu": 18.2, "V": 7.3, "O": 14.6}}, "structure": {"cell": {"a": 5.6, "c": 20.042}, "sites": [["Sr", "6c", 0, 0, 0.2013], ["Eu", "3a", 0, 0, 0], ["V", "6c", 0, 0, 0.4052], ["O", "6c", 0, 0, 0.3206], ["O", "18h", 0.1665, 0.8335, 0.1005]], "relaxed_in": "r²SCAN", "starting_structure": "a calculated one from the Open Quantum Materials Database"}, "ground_state": {"method": "r²SCAN", "program": "our DFT code", "energy_above_hull_meV_per_atom": 16, "magnetic_order": "ferromagnetic", "kind_of_order_is_decided_in_this_method": false}, "notes_on_the_results": {"notes": ["The remaining notes are on the crystal's structure and ground state.", "The magnetic order is undecided, since the lowest states are too close to rank with confidence.", "The gap depends on the order: in r²SCAN and on the same k-points, another state, with opposed spins and no net moment, has a gap that is 0.05 eV wider."]}, "run_times": {"this_property": ["Our DFT code, r²SCAN single point with Bader charges (13 atoms, 242 k-points, spin-polarised): 2.0 min on 4 vCPUs (Intel Xeon)."]}}